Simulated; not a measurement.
{"formula": "Sr3Cr2O8", "space_group": "C2", "property": "refractive index and optical absorption", "method": {"name": "r²SCAN+U by independent particles, moved to HSE06's gap, without excitons, local fields, phonons or spin–orbit coupling", "program": "dft", "known_error": "We have no test on magnets, and in our tests on 54 other crystals with direct gaps over 1.2 eV, it missed the refractive index measured below the gap by 3% on average."}, "notes": ["HSE06 can hold up moments and open a false gap in a compound that is really a metal, as many with one d electron or a mixed valence are.", "The onsets share the error of HSE06's gap. In our tests on 44 magnetic insulators of 3d metals, HSE06 missed the measured gap, mostly an edge of absorption, by 0.7 eV on average, and was usually too wide.", "Coordinates of k are in the reciprocal axes of the conventional cell.", "The remaining notes are on the crystal's structure and ground state.", "r²SCAN+U can choose the wrong magnetic order, or give one to a crystal that really has none.", "With a U, an order of the d orbitals can distort a crystal far more than it really does."], "caution": "Some of these results are doubtful; see the notes after them.", "structure": {"cell": {"a": 9.632, "b": 5.56, "c": 7.44, "beta": 115.4}, "sites": [["Sr", "2a", 0, 0, 0], ["Sr", "4c", 0.203, 0.9638, 0.6097], ["Cr", "4c", 0.0943, 0.4646, 0.783], ["O", "4c", 0.0129, 0.718, 0.2978], ["O", "4c", 0.0219, 0.2218, 0.3136], ["O", "4c", 0.175, 0.4201, 0.0302], ["O", "4c", 0.2312, 0.4673, 0.6955]], "relaxed_in": "r²SCAN+U (U = 1 eV on Cr)", "starting_structure": "a measured one from the Crystallography Open Database"}, "values": {"refractive_index_at_long_wavelengths": 2.03, "electronic_permittivity": 4.12, "refractive_index_at_589_nm": 2.23, "refractive_index_at_589_nm_by_polarisation": {"at 5° from a": 2.14, "along b": 2.25, "nearly perpendicular to the ab plane": 2.28}, "birefringence_at_long_wavelengths": 0.068, "birefringence_at_589_nm": 0.136, "abbe_number": null, "onset_of_direct_absorption_at_1_per_μm_eV": 2.34, "onset_above_band_gap_eV": 0.05, "onset_of_direct_absorption_at_10_per_μm_eV": 2.5, "direct_absorption_at_589_nm_per_μm": 0, "efficiency_of_an_ideal_solar_cell_0.5_μm_thick_by_direct_absorption_percent": 10.8}, "ground_state": {"method": "r²SCAN+U", "program": "dft", "energy_above_hull_meV_per_atom": 0, "magnetic_order": "ferromagnetic"}, "notes_on_the_results": {"notes": ["Every transition is moved up by 1.77 eV, which makes the least direct gap 2.34 eV, as in HSE06. The band gap in HSE06 is 2.28 eV, and without phonons nothing is absorbed between the two.", "The transition across r²SCAN+U's least direct gap, at a point near k = (0.48, 0.4, 0.31), is weak: its Kane energy 2|p|²/m is 0.01 eV, as a mean over polarisations. No transition at that point up to 3.0 eV higher has a mean Kane energy of 1 eV.", "The polarisations' onsets lie close together: their spread, from where one reaches 1 per μm to where all do, is 0.04 eV.", "Up to 9 eV, the mean ε₂, smoothed, has 5 peaks, of which the lowest in energy and the most prominent are 3.4 at 2.6 eV, 2.1 at 5.1 eV, 2.5 at 6.0 eV and 4.9 at 7.5 eV.", "The mean index rises by 0.6802 from 656 to 486 nm, for an Abbe number of 1.8, which doesn't count, since the crystal absorbs at or near those wavelengths.", "Sunlight (AM1.5G) offers 9.2 mA/cm² above the band gap of 2.28 eV, of which a film 500 nm thick on a mirror, with no reflection at its front, absorbs 6.0. With only the radiative loss of a perfect absorber with that gap, a film's efficiency would be 10.8%. That is as uncertain as the absorption near the edge.", "The shift exceeds the gap that it corrects, so the strength of the absorption near the edge is uncertain. Where that absorption is strong, the index is uncertain too, even at long wavelengths. In a magnet one shift for all transitions is crude, and those within an ion's own shell, which colour many such crystals, are missing.", "The remaining notes are on the crystal's structure and ground state.", "The crystal's relaxation began in space group R-3m with 13 atoms in the primitive cell, and didn't keep that symmetry.", "In our tests on oxides of tetravalent or pentavalent Cr, so narrow a gap in r²SCAN with a U was typically a quarter of HSE06's. So it may be several times too narrow, though the only one that we could set against measurement was too wide."]}, "run_times": {"this_property": ["HSE06 single point with band energies (13 atoms, 45 k-points, bands at 4 k-points, spin-polarised): 9.1 min on 16 vCPUs (Intel Xeon).", "r²SCAN+U single point with independent-particle optics, 2 runs (13 atoms, 240 k-points, spin-polarised): 53 s (1 k-point for the optics, 43 empty bands) and 6.5 min (65 empty bands) on 16 vCPUs.", "Together these used 4.4 vCPU-hours."]}}